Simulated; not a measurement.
{"material": "amorphous La₂O₃", "defect": "interstitial K", "method": "These results are calculated by density functional theory, in the hybrid HSE06 unless a key names another functional. The film is modelled by 6 periodic cells, with no surface, which were chosen from 9 for a low energy and a wide gap. First the learned potential PET-MAD-S 1.6 quenched them from the melt at about 400 K/ps, with springs to keep hot anions from pairing. r²SCAN then aged each by keeping whichever of over 100 local disturbances lowered it, and r²SCAN+rVV10 relaxed it to zero stress. Plain r²SCAN then relaxed its atoms once more. Each site is a random hollow of a cell. The film only relaxes about the defect, and isn't melted or annealed with it, so an impurity that was there during growth may be bonded otherwise. The search can move the defect by a bond or more, and to another place at each charge. Our plane-wave PAW DFT code relaxed each charge at fixed volume and spin, first in r²SCAN (500 eV) from distorted starts and from the neighbouring charges' structures, and then in HSE06 (450 eV) from the best of those, at Γ. Spin–orbit coupling and zero-point motion are left out. Charged cells have Kumagai and Oba's correction, and vertical levels that of Gake et al., both in our own code, with the film's dielectric constants from perturbation theory in r²SCAN, at Γ in one to three of its cells.", "known_error": "In our tests, mostly on vacancies, H and main-group guests in oxides and nitrides, a site's thermodynamic level in HSE06 moved by 0.05 eV in VASP at the same structures (root mean square), by 0.2 in a cell four times as large, and by 0.2 with 60% more starts, which moved a mean of six sites by 0.1. Most hardly moved, and a few by 1 eV or more. Those starts moved HSE06's vertical levels by 0.4 eV, and formation energies in both HSE06 and r²SCAN by 0.2, apart from two sites in Si₃N₄. Where we compared them, HSE06's gaps of such cells lay from about 1.5 eV under measured ones (SiO₂ and AlN) to about 1 over (Nb₂O₅), so whether a level near an edge is in a real film's gap isn't settled.", "check_against_measurements": "In HSE06, eleven vertical levels in amorphous oxides were 0.9 eV from measured absorption, photoemission and detrapping energies (root mean square), which misses our bar of 0.6, though an absorption also has the attraction that these leave out. The error in a change was 1.2 eV, against 2.1 for predicting none. HSE06's thermodynamic levels in two silicate glasses failed against redox potentials in melts: under 80% of pairs were in order, and changes were worse than predicting none. A melt compensates each charge and these cells don't, and the errors follow the defect's charge, by about 1 eV for each unit.", "definitions": "A level is the Fermi level at which two relaxed charges are equal in energy, whatever barrier lies between them. A vertical level keeps the atoms of its first charge, and has no attraction between electron and hole. Each method's edges are its own highest filled and lowest empty levels of the same cell with nothing added. They can be tail states, and they and the film's own traps can lie on the miscoordinated atoms that a fast quench leaves. U is the level at which a charge gains an electron less that at which it loses one. It is given only at sites where every carrier is on or beside the defect, and the spin on the K changes in both steps with no bond between anions made or broken, so its mean needn't be the difference of the mean levels. A carrier counts as spread if under about half of it lies in a sphere of 15 atoms' volume. So small a cell can't hold a shallow, hydrogen-like state. A state with no unpaired electron is spin-restricted. Each method has its own state of each charge, which is the lowest that it found, except that one with a spread carrier has to be 0.7 eV lower to count, and one with a carrier trapped elsewhere 0.5 eV. Charges that weren't tried can be lower, as the film itself can trap further carriers. A bond is any contact within 0.45 Å of the covalent radii's sum that no third atom bridges at over 80°. Formation energies have the Fermi level at the method's own valence edge, and exchange atoms with bcc K. They leave out what the glass itself gained, where undoing the defect shows a gain. If the K held all the change, its formal valence would be the charge. An atom's spin or share is that in its Voronoi cell.", "charges_tried": ["+1", "0"], "site": "6 of 6", "place_angstrom": [5.44, -0.11, 6.34], "the_host_cells_atoms_by_number_of_bonds_in_r2scan": {"La": {"5": 3, "6": 23, "7": 14, "8": 2}, "O": {"3": 3, "4": 44, "5": 16}}, "structure_before_relaxing_made_from_the_r2scan_host": {"lattice_angstrom": [[11.763, 0.133, 0.508], [0.148, 12.619, -0.641], [0.507, -0.644, 12.442]], "positions_angstrom": {"La1": [4.9, 6.65, 0.11], "La2": [3.25, 6.05, 3.95], "La3": [11.26, 0.66, 9.32], "La4": [10.27, 8.8, 2.62], "La5": [2.39, 3.33, 6.77], "La6": [8.41, 4.09, 10.87], "La7": [2.24, -0.14, 11.68], "La8": [8.56, 5.63, 2.0], "La9": [11.44, 1.19, 5.77], "La10": [11.15, 10.33, 11.17], "La11": [7.39, 9.09, 0.15], "La12": [10.57, 4.49, 8.13], "La13": [5.77, 4.69, 7.75], "La14": [5.37, 11.52, 13.13], "La15": [9.02, 0.75, 11.76], "La16": [5.88, 3.0, 1.33], "La17": [10.83, 2.67, 1.48], "La18": [8.22, 11.24, 5.18], "La19": [4.63, 0.29, 8.05], "La20": [3.09, 0.0, 4.68], "La21": [10.42, 10.08, 7.62], "La22": [5.29, 2.91, 4.64], "La23": [7.67, 7.21, 9.2], "La24": [2.41, 2.78, 2.23], "La25": [2.46, 9.59, 0.31], "La26": [1.73, 9.49, 4.25], "La27": [8.2, 12.56, 1.99], "La28": [4.46, 2.84, 10.71], "La29": [0.79, 7.15, 7.1], "La30": [11.17, 6.83, 11.3], "La31": [8.42, 7.64, 5.76], "La32": [1.03, 3.37, 10.28], "La33": [7.15, 10.84, 9.11], "La34": [8.69, 2.94, 4.54], "La35": [11.38, 5.59, 4.7], "La36": [5.13, 8.79, 6.54], "La37": [3.19, 6.36, 9.71], "La38": [1.31, 6.09, 0.81], "La39": [11.7, 11.97, 2.15], "La40": [7.97, 1.79, 7.76], "La41": [2.54, 10.24, 7.99], "La42": [5.28, 9.07, 2.79], "O43": [1.47, 4.91, 2.9], "O44": [10.33, 1.34, 3.71], "O45": [7.55, 0.8, 4.77], "O46": [3.27, 7.17, 1.8], "O47": [4.41, 1.22, 3.04], "O48": [1.11, 7.24, 4.57], "O49": [9.79, 9.48, 5.41], "O50": [9.73, 9.42, 0.28], "O51": [0.74, 4.85, 6.16], "O52": [6.69, 0.79, 0.65], "O53": [1.86, 7.25, 11.5], "O54": [3.02, 7.94, 7.86], "O55": [6.02, 2.31, 9.01], "O56": [9.95, 2.95, 6.5], "O57": [3.56, 10.74, 2.41], "O58": [0.97, 1.09, 1.41], "O59": [6.95, 3.37, 6.25], "O60": [11.13, 8.57, 9.47], "O61": [6.77, 7.31, 1.73], "O62": [8.06, 9.31, 7.71], "O63": [3.36, 11.28, 6.01], "O64": [6.32, 3.8, 12.03], "O65": [1.75, 2.03, 4.67], "O66": [10.68, 6.77, 1.2], "O67": [4.11, 1.57, 6.24], "O68": [8.5, 3.43, 0.53], "O69": [10.13, 4.22, 3.13], "O70": [8.18, 4.81, 8.68], "O71": [12.67, 11.51, 9.62], "O72": [6.72, 9.39, 4.86], "O73": [3.74, 2.07, 0.28], "O74": [3.93, 10.87, 11.56], "O75": [0.88, 9.51, 6.49], "O76": [3.46, 4.86, 11.63], "O77": [0.66, 9.4, 2.09], "O78": [10.22, 12.44, 6.68], "O79": [3.91, 8.33, 4.59], "O80": [7.13, 3.88, 3.13], "O81": [4.99, 10.53, 8.24], "O82": [4.28, 4.15, 2.76], "O83": [9.38, 6.87, 3.82], "O84": [7.45, 9.13, 10.51], "O85": [1.0, 11.84, 3.81], "O86": [10.2, 6.61, 6.96], "O87": [9.74, 0.25, 0.97], "O88": [6.65, 10.83, 1.75], "O89": [8.63, 6.46, 11.32], "O90": [9.62, 11.54, 9.63], "O91": [4.85, 8.98, 0.29], "O92": [0.86, 3.81, 0.19], "O93": [3.5, 4.12, 8.79], "O94": [6.42, 6.92, 7.04], "O95": [0.72, 11.12, -0.45], "O96": [9.54, 11.03, 2.99], "O97": [9.22, 2.01, 9.71], "O98": [11.63, 1.48, 11.48], "O99": [3.16, 1.04, 9.76], "O100": [0.98, 5.73, 9.03], "O101": [10.74, 4.51, 10.67], "O102": [6.94, -0.33, 7.74], "O103": [5.66, 6.17, 9.94], "O104": [4.16, 4.63, 5.79], "O105": [12.28, 2.61, 8.56], "K106": [5.44, -0.11, 6.34]}}, "gap_in_hse06_ev": 4.62, "gap_in_r2scan_ev": 3.64, "levels": [{"charges": "+1/0", "above_valence_edge_in_hse06_ev": 3.89, "below_conduction_edge_in_hse06_ev": 0.74, "above_valence_edge_in_r2scan_ev": 3.15, "notes_on_hse06": ["Here a carrier lies mainly on the film's atoms beyond the defect's first neighbours at charge 0, in a trap that the film has anyway or that the defect made."]}], "states_in_hse06": [{"charge": "+1", "unpaired_electrons": 0, "lowest_of_the_charges_tried_at_fermi_levels": "below 3.89 eV", "formation_energy_in_r2scan_ev": -1.93, "correction_included_in_hse06_ev": 0.18, "bonds_of_the_added_K": "O at 2.55, O at 2.67, O at 2.90, O at 2.90, O at 2.97, O at 3.04, O at 3.06, O at 3.10 Å", "unpaired_electrons_tried_in_either_method": [0], "starts": {"HSE06": 2, "r²SCAN": 8}, "largest_force_ev_per_angstrom": 0.023, "relaxed_positions_of_atoms_that_moved_over_0.15_angstrom": {"La18": [8.62, 11.23, 5.25], "La20": [2.85, 0.1, 4.68], "La21": [10.5, 9.98, 7.76], "O49": [9.96, 9.43, 5.49], "K106": [5.6, -0.8, 5.09]}}, {"charge": "0", "unpaired_electrons": 1, "carriers": "some trapped elsewhere in the film", "lowest_of_the_charges_tried_at_fermi_levels": "above 3.89 eV", "formation_energy_in_r2scan_ev": 1.22, "bonds_of_the_added_K": "O at 2.56, O at 2.67, O at 2.85, O at 2.90, O at 2.99, O at 3.03, O at 3.08, O at 3.10 Å", "atoms_with_most_spin": [{"atom": "La33", "spin": 0.27, "from_the_added_atom_angstrom": 4.9, "bonds": "O at 2.25, O at 2.31, O at 2.32, O at 2.53, O at 2.77 Å"}, {"atom": "La15", "spin": 0.22, "from_the_added_atom_angstrom": 6.7, "bonds": "O at 2.36, O at 2.37, O at 2.41, O at 2.42, O at 2.43, O at 3.07 Å"}], "other_minima": [{"uncorrected_energy_over_this_in_hse06_ev": 0.07, "unpaired_electrons": 1}], "unpaired_electrons_tried_in_either_method": [1], "starts": {"HSE06": 4, "r²SCAN": 17}, "largest_force_ev_per_angstrom": 0.037, "relaxed_positions_of_atoms_that_moved_over_0.15_angstrom": {"La15": [8.79, 0.68, 11.77], "La18": [8.61, 11.21, 5.26], "La20": [2.83, 0.1, 4.68], "La21": [10.49, 10.01, 7.77], "O47": [4.3, 1.2, 3.15], "O49": [9.97, 9.42, 5.47], "O52": [6.71, 0.93, 1.05], "O55": [5.9, 2.41, 8.83], "O62": [8.22, 9.26, 7.7], "O65": [1.59, 2.08, 4.73], "O102": [6.86, -0.33, 7.61], "K106": [5.59, -0.79, 5.1]}}]}